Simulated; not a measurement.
{"formula": "Dy4Zn5Ge6", "space_group": "Cmc2_1", "property": "Bader charges", "method": {"name": "r²SCAN, with Bader's analysis of the density", "program": "our DFT code", "known_error": "In our tests on ten compounds of lanthanides with 4f in the core, our DFT code's charge on the lanthanide was 0.03 to 0.08 e higher than VASP's, and no other element's differed by more."}, "notes": ["Sites are numbered by element in the order of the structure's list, and are given only where an element's atoms differ by 0.05 e or more.", "A Bader charge is not an oxidation state: in a salt it's usually smaller, and in an alloy it also counts how the atoms share the space.", "Our own script averages the atoms' charges, and gives any maximum of the density on a bond between two like atoms of a non-metal or metalloid to those atoms.", "Electrons between the atoms, as in an electride, count as an atom's unless the density has a maximum there.", "The remaining notes are on the crystal's structure and ground state.", "Dy is calculated as trivalent, with its 4f electrons held in the core, so their moment and levels are left out. Its PAW file is pslibrary's, regenerated with an added f projector that was set by agreement with VASP."], "values": {"mean_charges_e": {"Dy": 1.56, "Zn": 0.12, "Ge": -1.14}, "charges_of_unlike_sites_e": {"Dy1": 1.57, "Dy2": 1.52, "Dy3": 1.59, "Dy4": 1.57, "Zn1": 0.16, "Zn2": 0.25, "Zn3": 0.04, "Zn4": 0.11, "Zn5": 0.04, "Ge1": -1.12, "Ge2": -1.08, "Ge3": -1.11, "Ge4": -1.22, "Ge5": -1.09, "Ge6": -1.21}, "mean_basin_volumes_Å3": {"Dy": 17.2, "Zn": 15.7, "Ge": 24.7}}, "structure": {"cell": {"a": 4.205, "b": 18.441, "c": 15.246}, "sites": [["Dy", "4a", 0, 0.0177, 0], ["Dy", "4a", 0, 0.032, 0.2623], ["Dy", "4a", 0, 0.169, 0.8037], ["Dy", "4a", 0, 0.1759, 0.4452], ["Zn", "4a", 0, 0.1509, 0.1269], ["Zn", "4a", 0, 0.2999, 0.1251], ["Zn", "4a", 0, 0.3456, 0.7722], ["Zn", "4a", 0, 0.3504, 0.4811], ["Zn", "4a", 0, 0.434, 0.1843], ["Ge", "4a", 0, 0.1134, 0.6182], ["Ge", "4a", 0, 0.2217, 0.9877], ["Ge", "4a", 0, 0.2262, 0.2643], ["Ge", "4a", 0, 0.4314, 0.9045], ["Ge", "4a", 0, 0.4332, 0.629], ["Ge", "4a", 0, 0.4398, 0.3541]], "relaxed_in": "r²SCAN", "starting_structure": "a calculated one from the Materials Project"}, "ground_state": {"method": "r²SCAN", "program": "our DFT code", "energy_above_hull_meV_per_atom": 0, "magnetic_order_without_4f_moments": "none"}, "run_times": {"this_property": ["Our DFT code, r²SCAN single point with Bader charges (30 atoms, 180 k-points): 1.8 min on 16 vCPUs (AMD EPYC)."]}}